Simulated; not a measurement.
{"formula": "CaLaRhGe2", "space_group": "C2/m", "property": "electric field gradients and quadrupole couplings", "method": {"name": "r²SCAN", "program": "dft", "known_error": "In our tests on 74 crystals, 83 quadrupole couplings of various elements lay typically 10% from the measured ones, and within 25% four times in five, though small ones can be far off."}, "notes": ["The gradients are for atoms at rest. Vzz is the tensor's principal value of largest size. A coupling is the size of eQVzz/h, for the isotope's tabulated quadrupole moment Q (Stone, IAEA, INDC(NDS)-0833, 2021). A site's number counts its element's sites in the structure's order."], "caution": "Some of these results are doubtful; see the notes after them.", "values": {"sites": {"Ca": {"Vzz_1e21_V_per_m2": -0.79, "asymmetry": 0.46, "isotope": "43Ca", "quadrupole_coupling_size_MHz": 0.78, "highest_NQR_line_MHz": 0.163}, "La": {"Vzz_1e21_V_per_m2": -6.94, "asymmetry": 0.62, "Vzz_axis": "at 38° to its shortest bond (to Rh)", "isotope": "139La", "quadrupole_coupling_size_MHz": 34.6, "highest_NQR_line_MHz": 7.11}, "Rh": {"Vzz_1e21_V_per_m2": 14.5, "asymmetry": 0.23}, "Ge1": {"Vzz_1e21_V_per_m2": -7.91, "asymmetry": 0.39, "isotope": "73Ge", "quadrupole_coupling_size_MHz": 37.5, "highest_NQR_line_MHz": 6.17}, "Ge2": {"Vzz_1e21_V_per_m2": 7.0, "asymmetry": 0.39, "isotope": "73Ge", "quadrupole_coupling_size_MHz": 33.2, "highest_NQR_line_MHz": 5.46}}}, "structure": {"cell": {"a": 10.767, "b": 4.368, "c": 11.001, "beta": 115.97}, "sites": [["Ca", "4i", 0.0948, 0, 0.3989], ["La", "4i", 0.2975, 0, 0.8414], ["Rh", "4i", 0.4339, 0, 0.1809], ["Ge", "4i", 0.0463, 0, 0.9152], ["Ge", "4i", 0.3883, 0, 0.387]], "relaxed_in": "r²SCAN", "starting_structure": "a calculated one from the Open Quantum Materials Database"}, "ground_state": {"method": "r²SCAN", "program": "dft", "energy_above_hull_meV_per_atom": 55, "magnetic_order": "none"}, "notes_on_the_results": {"notes": ["At Ca, Rh, Ge1 and Ge2, a coarser mesh of k-points may change the gradient by up to a quarter, or by 0.04 × 10²¹ V/m² where it is small."]}, "run_times": {"this_property": ["r²SCAN single point with electric field gradients, 2 runs (10 atoms): 32 s (960 k-points) and 47 s (1,920 k-points) on 16 vCPUs (AMD EPYC)."]}}